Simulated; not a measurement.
{"formula": "C9H18N2O3S", "space_group": "P2_1", "property": "spin–orbit splittings at the band edges", "method": {"name": "r²SCAN with spin–orbit coupling", "program": "dft", "known_error": "In our tests on 11 semiconductors with no atom heavier than tellurium, r²SCAN's split-off energies were typically 5% under the measured ones (in Carrier and Wei, arXiv:cond-mat/0403409), while its gaps are usually too narrow, and its spin splittings have had only one test against measurement (Sakano et al., arXiv:1205.3005)."}, "notes": ["The bands, and so the gap, were made self-consistent with spin–orbit coupling, with no atom moved.", "Coordinates of k are in the reciprocal axes of the conventional cell.", "The remaining notes are on the crystal's structure and ground state.", "In a crystal of molecules, the gap in r²SCAN+rVV10 was typically 35 to 45% narrower than by G₀W₀ in our tests."], "values": {"r²SCAN_gap_without_the_coupling_eV": 5.16, "r²SCAN_gap_with_the_coupling_eV": 5.16, "valence_top_at": "zone-boundary point k = (0, 0, 0.5)", "conduction_bottom_at": "near k = (0.42, 0.25, −0.17)", "valence_spin_splitting_meV": 0, "valence_spin_splitting_coefficient_α_eV_Å": "under 0.05", "conduction_spin_splitting_meV": 1}, "structure": {"cell": {"a": 5.558, "b": 10.974, "c": 8.56, "beta": 94.21}, "sites": [["C", "2a", 0.026, 0, 0.3543], ["C", "2a", 0.0437, 0.4192, 0.3768], ["C", "2a", 0.0977, 0.2834, 0.1558], ["C", "2a", 0.1609, 0.3711, 0.0257], ["C", "2a", 0.1607, 0.4747, 0.5283], ["C", "2a", 0.3262, 0.6253, 0.1616], ["C", "2a", 0.3716, 0.4013, 0.6025], ["C", "2a", 0.4238, 0.4159, 0.0456], ["C", "2a", 0.4554, 0.5544, 0.0401], ["H", "2a", 0.0353, 0.4479, 0.0247], ["H", "2a", 0.0602, 0.5458, 0.7481], ["H", "2a", 0.0958, 0.7639, 0.8527], ["H", "2a", 0.0984, 0.9131, 0.3173], ["H", "2a", 0.1247, 0.3247, 0.9133], ["H", "2a", 0.1726, 0.0567, 0.4043], ["H", "2a", 0.1345, 0.6022, 0.1557], ["H", "2a", 0.1954, 0.1978, 0.1464], ["H", "2a", 0.3162, 0.2951, 0.3675], ["H", "2a", 0.3087, 0.31, 0.6298], ["H", "2a", 0.337, 0.7229, 0.1365], ["H", "2a", 0.3515, 0.0756, 0.9456], ["H", "2a", 0.3901, 0.5897, 0.9248], ["H", "2a", 0.4031, 0.0602, 0.6631], ["H", "2a", 0.4411, 0.4455, 0.7103], ["H", "2a", 0.5103, 0.3832, 0.1564], ["H", "2a", 0.4722, 0.8766, 0.0455], ["H", "2a", 0.5205, 0.3932, 0.5267], ["O", "2a", 0.0788, 0.7014, 0.4206], ["O", "2a", 0.1497, 0.9587, 0.6837], ["O", "2a", 0.4404, 0.6612, 0.6024], ["N", "2a", 0.1674, 0.3315, 0.3105], ["N", "2a", 0.432, 0.6024, 0.3211], ["S", "2a", 0.2787, 0.6237, 0.4705]], "relaxed_in": "r²SCAN+rVV10", "starting_structure": "a measured one from the Crystallography Open Database"}, "ground_state": {"method": "r²SCAN+rVV10", "program": "dft", "energy_above_hull_meV_per_atom": 142, "magnetic_order": "none"}, "notes_on_the_results": {"notes": ["Without the coupling, neither edge is a threefold level that lies clear of the other bands, so no split-off energy is given.", "Spins at the valence edge: the band's two branches lie within 1 meV of each other. Near the zone-boundary point k = (0, 0, 0.5) they have no splitting that is linear in k, or one with a coefficient under 0.05 eV Å.", "Spins at the conduction edge: the band's two branches lie within 1 meV of each other. The edge is a valley away from the k-points at which time reversal makes them meet, so it has no linear coefficient.", "The remaining notes are on the crystal's structure and ground state.", "Its volume ends 6% smaller than in the measured structure from which it began. The calculation leaves out thermal and zero-point expansion."]}, "run_times": {"this_property": ["r²SCAN single point, 2 runs (66 atoms): 12 s (24 k-points) and 33 s (84 k-points) on 16 vCPUs (Intel Xeon).", "r²SCAN single point with band energies, 3 runs (66 atoms, 24 k-points): from 16 s (bands at 10 k-points) to 52 s (bands at 75 k-points) on 16 vCPUs (Intel Xeon), summing to 99 s.", "r²SCAN+SOC single point with band energies (66 atoms, 24 k-points, with a search for the band edges over many further k-points): 4.2 min on 16 vCPUs (Intel Xeon).", "Together these used 1.8 vCPU-hours."]}}